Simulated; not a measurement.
{"formula": "Ca3Mg7Pd4", "space_group": "C2/m", "property": "optical response and colour of a metal", "method": {"name": "r²SCAN", "program": "dft", "known_error": "In our tests on 21 metals, its reflectance near 633 nm missed the measured one by 4 percentage points in the median, but by 19 to 28 in copper, TiN and AuAl₂, and in an earlier test by 38 in VN."}, "notes": ["The spectrum is that of independent particles, without local fields or spin–orbit coupling. The free electrons' damping isn't calculated, but taken as 0.1 eV. The transitions between bands are smeared by 0.1 eV, and their lifetimes, which would smooth peaks and dips, are left out.", "A reflectance is a flat surface's at normal incidence, and the colour is that of its mirror reflection in daylight. They and ε are means over polarisations. The film is free-standing and has that mean ε, and the sunlight is AM1.5G. The sphere is far smaller than the wavelength, and a value for a range is a mean over photon energy.", "The lowest plasmon is taken as the first energy at which ε₁ rises through zero with an ε₂ under 2, or under 5 if that zero is sharp. The strongest peak of energy loss can lie far higher. Over 8 eV ε₁ often grazes zero, so the plasmon can be many eV wide, and another zero could have counted. Its energy hasn't been tested against measurement."], "structure": {"cell": {"a": 16.291, "b": 4.371, "c": 10.43, "beta": 124.47}, "sites": [["Ca", "2a", 0, 0, 0], ["Ca", "4i", 0.3074, 0, 0.2934], ["Mg", "2c", 0, 0, 0.5], ["Mg", "4i", 0.168, 0, 0.4254], ["Mg", "4i", 0.3154, 0, 0.9804], ["Mg", "4i", 0.4883, 0, 0.7142], ["Pd", "4i", 0.1071, 0, 0.8182], ["Pd", "4i", 0.3301, 0, 0.7283]], "relaxed_in": "r²SCAN", "starting_structure": "a calculated one from the Alexandria database"}, "values": {"unscreened_plasma_energy_of_free_electrons_eV": 4.39, "least_unscreened_plasma_energy_over_polarisations_eV": 3.93, "polarisation_of_plasmon_and_onset": "in the direction in which the crystal conducts best", "lowest_plasmon_eV": 9.83, "interband_onset_eV": null, "reflectance_percent": {"450 nm": 67, "550 nm": 78, "633 nm": 80, "650 nm": 81}, "permittivity_at_633_nm": {"ε1": -16, "ε2": 8.4}, "interband_ε2": {"0.5 eV": 116, "0.75 eV": 60, "1 eV": 42, "1.25 eV": 26, "1.5 eV": 16, "2 eV": 7.7, "3 eV": 4.5, "5 eV": 2.9}, "plasmonic_quality_−ε1/ε2_at_633_nm": 1.9, "colour_CIELAB": {"L*": 91, "a*": -2, "b*": 9, "C*": 9}, "sunlight_absorbed_by_an_opaque_piece_percent": 22, "daylight_through_a_10_nm_film_percent": 43, "width_of_hyperbolic_range_eV": 0.0, "absorption_of_a_small_sphere_in_water_um2_per_um3": {"400 to 700 nm": 33, "700 to 1350 nm": 2.9}, "mean_interband_ε2_from_800_to_2500_nm": 46}, "ground_state": {"method": "r²SCAN", "program": "dft", "energy_above_hull_meV_per_atom": 27, "magnetic_order": "none"}, "notes_on_the_results": {"notes": ["The free electrons' plasma energy is 4.39 eV (4.9 along b, 4.3 nearly perpendicular to the bc plane and 3.9 at 4° from c). The plasmon is given for light polarised in the direction in which the crystal conducts best. With the transitions between bands, the lowest plasmon lies at 9.83 eV, where that polarisation's ε₁ rises through zero and ε₂, with the free electrons' part, is 0.94.", "For light polarised in the direction in which the crystal conducts best, the ε₂ of the transitions between bands is already over 1 at 0.3 eV, the lowest energy that is looked at, so no onset is given. A clear window, in which it stays under 1 just above the plasmon, is looked for only where the plasmon lies under 5 eV.", "At 633 nm, depending on the polarisation, the reflectance runs from 78 to 83%, a contrast of 5 points.", "The absorption of a small sphere of it in water has no strong, clear peak between 0.5 and 5 eV, but rises to 140 μm² per μm³ by 5 eV. The sphere's plasmon needs ε₁ near −3.5 and a small ε₂."]}, "run_times": {"this_property": ["r²SCAN single point with independent-particle optics (14 atoms, 225 k-points, 210 bands, k·p interpolation between the k-points): 93 s on 16 vCPUs (AMD EPYC)."]}}